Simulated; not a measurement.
{"formula": "Ag3Cr2TiSe6", "space_group": "C2/m", "property": "band gap", "method": {"name": "HSE06, without phonons or spin–orbit coupling", "program": "dft", "known_error": "In our tests on 44 magnetic insulators of 3d metals, HSE06 missed the measured gap, mostly an edge of absorption, by 0.7 eV on average, and was usually too wide."}, "notes": ["The least direct gap is taken within one spin.", "HSE06's band edges were sought on its k-mesh, at points where the ground state's bands lie at or near their edges, and where its own levels pointed to a narrower gap. So a place that symmetry doesn't fix is usually taken from those bands, and is only rough.", "HSE06 can open a false gap in a magnetic chalcogenide, pnictide or intermetallic compound of V, Cr, Fe, Co or Ni that is really a metal, or make a real gap far too wide: in one of our tests three times the measured one.", "Coordinates of k are in the reciprocal axes of the conventional cell.", "The remaining notes are on the crystal's structure and ground state.", "r²SCAN can give a metal moments that are too large, or that the real one lacks, and can choose the wrong order."], "caution": "The crystal's structure or ground state is in some doubt; see the notes after the results.", "structure": {"cell": {"a": 6.413, "b": 11.094, "c": 7.984, "beta": 104.39}, "sites": [["Ag", "2a", 0, 0, 0], ["Ag", "4g", 0, 0.2965, 0], ["Cr", "4h", 0, 0.1671, 0.5], ["Ti", "2d", 0, 0.5, 0.5], ["Se", "4i", 0.1048, 0, 0.3203], ["Se", "8j", 0.114, 0.329, 0.3189]], "relaxed_in": "r²SCAN", "starting_structure": "a calculated one from the Alexandria database"}, "values": {"band_gap_eV": 1.02, "gap_type": "between opposite spins", "valence_top_at": "zone-boundary point k = (0, 0, 0.5)", "conduction_bottom_at": "near k = (0.66, 0, −0.45)", "least_direct_gap_eV": 1.58, "least_direct_gap_at": "near k = (0.66, 0, −0.45)"}, "ground_state": {"method": "r²SCAN", "program": "dft", "energy_above_hull_meV_per_atom": 67, "band_gap_eV": 0.0, "magnetic_order": "ferrimagnetic", "kind_of_order_is_decided_in_this_method": false}, "notes_on_the_results": {"notes": ["The valence top is in the majority spin, and the conduction bottom in the other.", "The structure was relaxed as a metal's, since r²SCAN leaves it no gap.", "The remaining notes are on the crystal's structure and ground state.", "The magnetic order is undecided, since the lowest states are too close to rank with confidence.", "The gap depends on the order: in r²SCAN and on the same k-points, another state, with opposed spins and no net moment, has a gap of 0.41 eV.", "The ground state's bands, in r²SCAN, touch or overlap only slightly, and that functional can close a real gap."]}, "run_times": {"this_property": ["HSE06 single point with band energies (12 atoms, 63 k-points, bands at 13 k-points, spin-polarised): 2.5 min on 16 vCPUs (AMD EPYC)."]}}